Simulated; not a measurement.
{"formula": "Zr2Au3Ga", "space_group": "Fmmm", "property": "Mössbauer parameters", "of": {"nucleus": "197Au"}, "method": {"name": "r²SCAN", "program": "dft", "known_error": "Those of linear gold(I) were 11 to 38% too small, and those of square-planar gold(III) up to 1.9 mm/s off, most of all where the measured one is near zero."}, "notes": ["Spin–orbit coupling is left out, which can move the gradients at and beside Au. In our tests it moved some heavy elements' by next to nothing, and Bi's in Bi₂Se₃ by over half.", "The line was fitted to shifts from −1.47 to +2.45 mm/s, so one outside that range may be further off."], "values": {"sites": {"Au1": {"isomer_shift_mm_per_s": null, "quadrupole_splitting_mm_per_s": 2.66, "Vzz_1e21_V_per_m2": 24.7, "asymmetry": 0.32, "Vzz_axis": "along a"}, "Au2": {"isomer_shift_mm_per_s": null, "quadrupole_splitting_mm_per_s": 3.0, "Vzz_1e21_V_per_m2": 28.0, "asymmetry": 0.25, "Vzz_axis": "along a"}}}, "structure": {"cell": {"a": 5.929, "b": 9.23, "c": 16}, "sites": [["Zr", "8f", 0.25, 0.25, 0.25], ["Zr", "8g", 0.2454, 0, 0], ["Au", "8i", 0, 0, 0.1704], ["Au", "16m", 0, 0.2413, 0.4143], ["Ga", "8i", 0, 0, 0.3329]], "relaxed_in": "r²SCAN", "starting_structure": "a calculated one from the Alexandria database"}, "ground_state": {"method": "r²SCAN", "program": "dft", "energy_above_hull_meV_per_atom": 43, "magnetic_order": "none"}, "notes_on_the_results": {"notes": ["The parameters are for atoms at rest. Velocities are for the γ ray of 77.3 keV. The splitting has the sign of eQVzz, for the ground level's tabulated quadrupole moment Q of +547 mb (Stone, IAEA, INDC(NDS)-0833, 2021). A site's number counts its element's sites in the structure's order.", "At Au1 the isomer shift comes out as +4.05 mm/s.", "At Au2 the isomer shift comes out as +3.57 mm/s.", "By Löwdin's projections in the DFT code, Au1's d orbitals hold 9.53 electrons, and dxy + dx²−y² − (dxz + dyz)/2 − dz² is −0.03, with z along the axis of Vzz; Au2's d orbitals hold 9.57 electrons, and dxy + dx²−y² − (dxz + dyz)/2 − dz² is −0.07, with z along the axis of Vzz. These counts move charge from anions to cations, so they compare only between sites with like neighbours, and to about 0.03 electron. A positive imbalance makes Vzz more positive, but uneven p orbitals, which aren't counted, often outweigh it.", "The isomer shift is against a source in Pt, from the density at the nucleus by a straight line that is fitted to the measured shifts of 12 sites. It misses those by nearly a fifth of their range, so the shift isn't given as a value."]}, "run_times": {"this_property": ["r²SCAN single point with electric field gradients (12 atoms, 1,008 k-points): 80 s on 4 vCPUs (Intel Xeon).", "r²SCAN single point with electric field gradients on a coarser k-mesh as a check (12 atoms, 448 k-points): 81 s on 4 vCPUs (Intel Xeon).", "r²SCAN single point (12 atoms, 405 k-points): 56 s on 4 vCPUs (AMD EPYC).", "Together these used 14 vCPU-minutes."]}}